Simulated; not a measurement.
{"series": "Loss of NEtMe from Ti(NEtMe)ₙCp₄₋ₙ as a radical, in the gas", "what_changes": "the number of NEtMe ligands, n", "about": "These values are gathered from the members' own records, and the series may have further members that aren't given here. A pair of members is compared in the methods that have both. The methods disagree on it if two put it in opposite orders, each by more than any stated margin, and it's otherwise too close to tell if one is within that margin. Signs are counted likewise. A percentage is null where the mean size is within the margin. Agreement between methods doesn't show that they're right.", "quantities": [{"quantity": "the reaction's enthalpy at 298 K, in kJ/mol", "methods_and_checks": ["Single points, in Gaussian bases, on PBE0-D3(BJ) structures, with shared vibrational and spin–orbit terms. CCSD(T) is in a triple-zeta basis, with MP2's correction to quadruple zeta. A member may never have been made. The check that follows covers only the members that are marked as within it. On 30 measured transition metals' bond enthalpies (nearly all to F, Cl or methyl, and none of them to Zr or Hf), ωB97M-V is off by a mean of 18 kJ/mol (4.8%), and passes the marks that were set beforehand."], "members": [{"member": "TiCp2(NEtMe)2", "ωB97M-V": 164.2, "PBE0-D3(BJ)": 166.1, "r²SCAN-D4": 182.3, "ωB97M(2)": 205.8}, {"member": "TiCp(NEtMe)3", "ωB97M-V": 259.5, "PBE0-D3(BJ)": 258.8, "r²SCAN-D4": 273.0, "ωB97M(2)": 296.1}, {"member": "Ti(NEtMe)4", "ωB97M-V": 315.1, "PBE0-D3(BJ)": 315.5, "r²SCAN-D4": 321.9, "ωB97M(2)": 341.8}], "agreement": {"margin": 4.0, "all methods": {"on_each_member's_sign": {"agree": 3, "disagree": 0}, "on_each_pair's_order": {"agree": 3, "disagree": 0}}, "PBE0-D3(BJ) against ωB97M-V": {"on_each_member's_sign": {"agree": 3, "disagree": 0}, "on_each_pair's_order": {"agree": 3, "disagree": 0}, "mean_difference": 0.533, "mean_absolute_difference_as_percent_of_the_mean_size": 0.4, "mean_absolute_difference_in_changes_between_members_as_percent_of_their_mean_size": 1.7}, "r²SCAN-D4 against ωB97M-V": {"on_each_member's_sign": {"agree": 3, "disagree": 0}, "on_each_pair's_order": {"agree": 3, "disagree": 0}, "mean_difference": 12.8, "mean_absolute_difference_as_percent_of_the_mean_size": 5.2, "mean_absolute_difference_in_changes_between_members_as_percent_of_their_mean_size": 7.5}, "ωB97M(2) against ωB97M-V": {"on_each_member's_sign": {"agree": 3, "disagree": 0}, "on_each_pair's_order": {"agree": 3, "disagree": 0}, "mean_difference": 35.0, "mean_absolute_difference_as_percent_of_the_mean_size": 14.2, "mean_absolute_difference_in_changes_between_members_as_percent_of_their_mean_size": 9.9}}}, {"quantity": "the length of the bond that breaks, in Å", "methods_and_checks": ["Relaxed in PBE0-D3(BJ), in the DFT code. On 33 measured gas-phase bond lengths, PBE0-D3(BJ) is off by a mean of 0.009 Å (0.5%), and passes the marks that were set beforehand."], "members": [{"member": "TiCp2(NEtMe)2", "PBE0-D3(BJ)": 1.971}, {"member": "TiCp(NEtMe)3", "PBE0-D3(BJ)": 1.934}, {"member": "Ti(NEtMe)4", "PBE0-D3(BJ)": 1.906}]}]}